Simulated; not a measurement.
{"formula": "Ca5(PO4)3F", "space_group": "P6_3/m", "property": "large polarons", "method": {"name": "r²SCAN, by Fröhlich's model and Feynman's solution of it, from the band masses, the Born charges and the vibrations at Γ", "program": "dft", "known_error": "In our tests on six simple semiconductors and halides, the electrons' coupling lay within 20% of the value that follows from measurements in five (listed by Devreese, arXiv:cond-mat/0004497) and was half of it in CuCl (whose measured phonon we took from memory), and holes, edges of d or f bands and compounds of Pb, Bi or Po weren't tested."}, "notes": ["Masses are in electron masses, at the polar phonons' energy from each band edge, and α is the Fröhlich coupling. The model leaves out short-range forces, which can trap a carrier whatever its α.", "Here k is in the reciprocal vectors of the cell that is given.", "The remaining notes are on the crystal's structure and ground state.", "The gap in r²SCAN is typically 20 to 30% too narrow, by our tests."], "values": {"electron_frohlich_coupling": 3.12, "electron_polaron_binding_meV": 183, "electron_polaron_mass_m_e": 1.1, "hole_frohlich_coupling": null, "hole_polaron_binding_meV": null, "hole_polaron_mass_m_e": null, "mean_longitudinal_polar_phonon_meV": 56}, "structure": {"cell": {"a": 9.365, "c": 6.869}, "sites": [["Ca", "4f", "1/3", "2/3", 0.0009], ["Ca", "6h", 0.0053, 0.2478, 0.25], ["P", "6h", 0.3986, 0.3686, 0.25], ["O", "6h", 0.1576, 0.6727, 0.25], ["O", "6h", 0.5333, 0.1225, 0.25], ["O", "12i", 0.0856, 0.3415, 0.5696], ["F", "2a", 0, 0, 0.25]], "relaxed_in": "r²SCAN", "starting_structure": "a measured one from the Crystallography Open Database"}, "ground_state": {"method": "r²SCAN", "program": "dft", "energy_above_hull_meV_per_atom": 0, "magnetic_order": "none"}, "notes_on_the_results": {"notes": ["ε∞ is 2.76 and ε₀ is 9.81, and 1/ε∞ − 1/ε₀, as a mean over directions, is 0.259. The longitudinal polar modes that screen most lie between 29 and 140 meV. One mean stands for them only roughly.", "Electrons, at Γ: the conductivity mass is 0.55, and α uses ⟨√m⟩² = 0.54. Summed over the polar modes, α is 3.12, and with a mean phonon of 56 meV the length √(ħ/2mω) is 11.2 Å. The polaron is bound by 183 meV, and its mass is 1.1.", "Holes, at a point near k = (0.16, 0.16, 0): the conductivity mass is 10, and α uses ⟨√m⟩² = 9.8. Summed over the polar modes, α is 13.35, and with a mean phonon of 56 meV the length √(ħ/2mω) is 2.6 Å. The polaron is bound by 1220 meV, and its mass is 6200. With the band's anisotropy, the coupling adds to the polaron's mass, to first order, as α = 15.98 would in a round band. By direction and band, the masses run from about 4.4 to 44 or more, so one mass stands for them only roughly. The polaron's binding and mass are unsure, since so strongly coupled a carrier may well trap itself and hop, which a large polaron's model doesn't describe. None of these numbers for the holes counts as a value, since in some directions their band turns back short of the energy at which its mass is fitted, so that the fitted masses jump from one direction to the next.", "Each band within 0.12 eV of an edge is calculated out to 0.4 Å⁻¹ from it, and interpolated smoothly between the calculated directions. The conductivity mass is from the carriers' mean squared speed in those bands, by Boltzmann's weights. Their kT is set to two fifths of the phonons' energy, so that a parabolic band's current would be carried at that energy.", "For the coupling and the range of masses, a band is taken as a parabola in each direction, which understates α and the polaron's mass where it flattens further out. Where it doesn't reach the phonons' energy, the parabola is fitted where it comes nearest to that, and is rough. In the coupling, a split-off band counts by its Boltzmann factor at 300 K, or is left out if it's over 0.04 eV away and flat in some direction. A polaron's mass is the conductivity mass times the factor that Feynman's whole solution gives for the ellipsoid that best fits its band."]}, "run_times": {"this_property": ["r²SCAN DFPT Γ-point phonons, permittivity and Born charges with their ground state (42 atoms, 36 k-points, further k-points of its own for the field's response): 2.9 min on 16 vCPUs (AMD EPYC).", "r²SCAN single point with band energies, 2 runs (42 atoms, 36 k-points): 36 s (bands at 49 k-points) and 50 s (bands at 197 k-points) on 16 vCPUs (AMD EPYC).", "Together these used 70 vCPU-minutes."]}}